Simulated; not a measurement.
{"fragment": "MoO2(acac)2", "formula": "MoC10H14O6", "covered_by": "O*, 13 in the cell, or 7.8 a nm²", "abbreviations": {"acac": "acetylacetonate, C5H7O2"}, "face": "Mo(321)", "about": "Part of a network of reactions for the thermal atomic layer deposition of Mo on itself. The slab was cut from the crystal at rev-vdW-DF2's lattice (a = 3.149 Å), and is 8.2 Å thick, with its lowest 45% of atoms held. It has narrow (110) terraces, between close-packed steps. In rev-vdW-DF2's tests of this slab with Cl, CO and an adatom, a finer k-mesh than the energies' moved an energy of adsorption by up to 0.02 eV (0.9%), a wider cell (where the site was the same) by 0.010 eV (0.5%), and more held layers by 0.007 eV (0.4%), where the percentages are of those energies' mean size.", "method": "Plane-wave PAW DFT in our DFT code. rev-vdW-DF2 made the structures and vibrations, from starts that learned potentials proposed, and r²SCAN+rVV10, optB88-vdW and RPBE are single points on those structures. optB88-vdW is close kin to rev-vdW-DF2, so their agreement shows little. RPBE has no dispersion, so it binds large fragments too weakly, to the slab and to each other. A star marks what is adsorbed. Energies are electronic, with no zero-point energy unless they say so. PET-MAD ran with D3 dispersion. The slab is Mo99, with its lowest 45 atoms held, in a cell of 1.67 nm² by 27.5 Å, with a dipole correction. Its k-mesh is 2×2 shifted for structures and 2×2 shifted for energies, which are extrapolated from a Gaussian smearing of 0.2 eV. Each energy had a search for lower electronic states. rev-vdW-DF2's also tested for a magnet, and the other methods have spin only where it found one. In a bond or a structure the slab's atoms are marked (s) and the layer's (l), and z is from the slab's highest atom under the layer alone. Atoms count as bonded within 1.22 times the sum of their covalent radii plus 0.1 Å, and hollows of different stacking aren't told apart. Wavenumbers are with the slab held still, so by the reduced mass the stretch of a bond to one of its atoms is too low, by up to about half where that atom is much the lighter. The layer is held still too, so the stretch of a heavy atom's bond to one of its light atoms can be several times too low. The layer's copies are spectators, and whatever the equation names is added to them. Every structure has that same count, which stay whole on the slab but are arranged anew, and its energy is taken against the layer alone, as its own search arranged it, which needn't be the lowest way. What is added can squeeze the spectators into the rest of a small cell, which can cost more than on a wide face at this coverage. Only a metal atom that is added, bare or in a complex, may bond to spectators, and not if one of its ligands is their like. Any other bond to one counts as another species, and so as another step. Whether such a layer would form, or last at a process's temperature, isn't tested here.", "the_layer_alone_in_rev-vdW-DF2": {"copies_by_their_bonds": {"O to 3 Mo": 13}}, "known_errors": ["Against 9 binding energies of H, O and small molecules on Ru, Rh and Ir, derived from measurements, the mean absolute error was 0.33 eV (29% of the mean size) in rev-vdW-DF2, 0.49 (43%) in r²SCAN+rVV10, 0.33 (29%) in optB88-vdW and 0.29 (25%) in RPBE. In rev-vdW-DF2, all of them were too strong. RPBE's error is mostly that of NH₃ and two alkanes, which it binds too weakly or not at all. In rev-vdW-DF2, 7 differences between them of over 0.2 eV (0.61 on average) were 25% off, and 100% had the right sign. So rev-vdW-DF2 missed our pass mark (0.2 eV and 25%, with differences under 50% off and 85% right in sign). Trends between faces are barely tested. No measured case had a halogen, a precursor or a large ligand, or was on Mo or a compound.", "In all 26 whole reactions that were checked against tabulated enthalpies (of metal halides, carbonyls and RuO₄), all four methods put the way from the gaseous precursor to the film too far uphill, by a mean 1.6 to 1.9 eV a molecule (47% to 57% of the mean size). Their spread doesn't show this error, and how it's shared among the steps is unknown.", "That check is of clean faces. Among spectators only two values were checked, water's binding among O on Ru and CO's barrier to burning among O on Rh (with 0.44 of a layer, against the measured 0.5), and the mean absolute error was 0.18 eV (20% of the mean size) in rev-vdW-DF2, 0.33 (37%) in r²SCAN+rVV10, 0.18 (21%) in optB88-vdW and 0.27 (30%) in RPBE. These are too few for a pass.", "A lower arrangement may exist. A fragment that is no step's reactant has seldom had such a start.", "Of 161 random states and tops on covered faces, a search twice as long from another seed found one lower by over 0.1 eV for 29 (18%), by 1.12 eV at most, and only a higher one for 25. It found one for 1 of the 2 that had none.", "In 14 random cases with no spin in the narrower cells, VASP's r²SCAN+rVV10 gave the saddles' heights over their two ends within 0.008 eV of this program's on average (1.0% of their mean size), and 0.04 eV at worst."], "search": "The learned potential PET-MAD relaxed 56 starts, and then 48 changes to the lowest. The starts brought the free molecule down onto the layer or into a hole in it, or took its poses from the clean face, so a lower form may lie behind a barrier. One more had DFT's state on the clean face, held while the spectators settled. Some were set aside, as it bonded to a spectator (1 start). Another learned potential relaxed the lowest again. DFT relaxed 5 of the proposed structures.", "reaction": "MoO2(acac)2(g) → MoO2(acac)2*", "its_energy_eV": {"covered": {"rev-vdW-DF2": -3.55, "r²SCAN+rVV10": -4.34, "optB88-vdW": -3.85, "RPBE": -0.83, "range": "3.51 eV, 112% of their mean size (0.79 eV without RPBE)", "signs": "agree"}, "clean": {"rev-vdW-DF2": -7.17, "r²SCAN+rVV10": -8.0, "optB88-vdW": -6.97, "RPBE": -3.54}}, "rise_from_the_clean_face_eV": {"rev-vdW-DF2": 3.62, "r²SCAN+rVV10": 3.66, "optB88-vdW": 3.12, "RPBE": 2.71, "range": "0.95 eV, 29% of their mean size (0.54 eV without RPBE)", "signs": "agree"}, "entrance": "PET-MAD pressed the molecule through the layer onto the slab and lifted it off in several ways, and DFT relaxed only the highest point of the lowest one or two, with the height of its centre held and springs that keep its bonds from stretching far, which can raise it. A point whose layer then moved by over 0.8 Å is passed over, so the easiest way in may be lower. It lay 2.5 Å from the slab, and at -0.58 eV against the free molecule in rev-vdW-DF2. So no clear barrier over the gas was seen, but the potential may hide one further in.", "in_rev-vdW-DF2": {"bonded": "O to 2 Mo; O to 3 Mo", "bonded_on_the_clean_face": "Mo to 6 Mo; O to 2 Mo (×3); C to 1 Mo; C to 3 Mo; H to 1 Mo; C to 2 Mo; O to 3 Mo", "bonds_to_the_slab_Å": {"O30–Mo(s)": [2.01, 2.25], "O31–Mo(s)": [2.06, 2.1, 2.22]}, "own_bonds_Å": {"C2–C6": 1.5, "Mo1–O7": 2.03, "C6–O7": 1.3, "C6–C8": 1.4, "C8–C10": 1.41, "C10–C11": 1.5, "Mo1–O15": 2.05, "C10–O15": 1.28, "C16–C20": 1.49, "Mo1–O21": 2.0, "C20–O21": 1.3, "C20–C22": 1.4, "C22–C24": 1.4, "C24–C25": 1.5, "Mo1–O29": 2.02, "C24–O29": 1.3, "Mo1–O30": 1.88, "Mo1–O31": 2.09}, "bader_charge_e": -1.07, "bader_charges_e": {"Mo1": 2.27, "C2": 0.02, "C6": 0.69, "O7": -1.13, "C8": -0.06, "C10": 0.76, "C11": -0.0, "O15": -1.12, "C16": 0.02, "C20": 0.7, "O21": -1.11, "C22": -0.03, "C24": 0.71, "C25": 0.03, "O29": -1.12, "O30": -1.05, "O31": -1.13}, "work_function_eV": {"the_layer_alone": 4.84, "with_it": 3.77}, "moment_of_the_cell_μB": 1.59, "wavenumbers_cm-1": "33 39 46 56 75 81 95 97 102 119 128 135 136 167 173 180 181 209 216 233 245 255 258 277 286 300 326 359 372 410 413 436 451 520 526 549 562 576 605 628 630 650 652 771 778 928 931 937 938 995 995 1005 1008 1010 1011 1012 1017 1168 1171 1267 1275 1317 1340 1344 1346 1350 1353 1403 1410 1411 1416 1419 1420 1429 1434 1474 1483 1519 1522 2926 2939 2944 2948 2990 2996 3000 3002 3043 3047 3049 3052 3108 3112", "to_the_nearest_spectators_Å": ["H14–O(l) 2.22", "H17–O(l) 2.35", "O21–O(l) 2.66"], "structure_Å": "Mo1 0.00 0.00 2.24; C2 1.01 -3.77 4.14; H3 1.61 -3.37 4.97; H4 1.70 -4.04 3.33; H5 0.47 -4.66 4.48; C6 0.08 -2.71 3.63; O7 0.65 -1.59 3.32; C8 -1.29 -2.93 3.51; H9 -1.69 -3.88 3.87; C10 -2.21 -1.96 3.04; C11 -3.68 -2.21 3.11; H12 -4.19 -1.29 3.44; H13 -3.93 -3.04 3.78; H14 -4.07 -2.43 2.10; O15 -1.85 -0.86 2.49; C16 3.75 1.98 3.14; H17 4.00 2.32 2.12; H18 4.31 1.05 3.31; H19 4.07 2.74 3.86; C20 2.28 1.72 3.23; O21 1.85 0.75 2.48; C22 1.46 2.48 4.06; H23 1.91 3.31 4.60; C24 0.10 2.24 4.27; C25 -0.73 3.12 5.15; H26 -1.25 2.51 5.90; H27 -1.50 3.61 4.54; H28 -0.13 3.88 5.65; O29 -0.54 1.24 3.73; O30 -0.83 0.97 0.85; O31 0.58 -1.11 0.57; Mo(s) -1.95 0.86 -0.81; Mo(s) 0.34 2.13 -0.68; Mo(s) 0.12 -0.77 -1.58; Mo(s) 0.10 -3.06 -0.02; Mo(s) 2.47 -1.70 -0.01; O(l) -4.99 -2.31 0.08; O(l) 5.32 1.40 0.40; O(l) 2.19 1.86 0.09"}, "notes": ["MoO2(acac)2* is bound differently on the clean face (Mo to 6 Mo; O to 2 Mo (×3); C to 1 Mo; C to 3 Mo; H to 1 Mo; C to 2 Mo; O to 3 Mo), so the two faces' values are of unlike states."], "doubts": ["Some of these results are doubtful; see the notes after them."], "notes_on_the_results": {"doubts": ["In rev-vdW-DF2 1 of 5 starts of MoO2(acac)2* on the clean face didn't stay as they were. The lowest of those became MoO(acac)2* + O*, 1.25 eV above the given state, which may be short-lived."]}, "run_times": ["a search for a fragment's layers with the learned potential PET-MAD (139 atoms): 3,742 s on 16 vCPUs (AMD EPYC).", "anneals by molecular dynamics, and relaxations with a learned potential, and not DFT (112 atoms): 107 s on one shared H100.", "relaxations with a learned potential, and not DFT, 2 runs (112 to 143 atoms): 1 to 2 s each on one shared H100.", "rev-vdW-DF2 relaxation of a slab in our DFT code, 9 runs (112 to 143 atoms): 113 to 1,895 s each on 16 vCPUs (AMD EPYC, Intel Xeon).", "rev-vdW-DF2 single point on a slab in our DFT code, with a search for lower electronic states, 7 runs (112 to 143 atoms): 52 to 1,441 s each on 16 vCPUs (AMD EPYC, Intel Xeon).", "a search for a fragment's poses with the learned potential PET-MAD (130 atoms): 2,681 s on 16 vCPUs (Intel Xeon).", "a search for a fragment's poses among spectators with the learned potential PET-MAD (143 atoms): 2,840 s on 16 vCPUs (Intel Xeon).", "a search for spectators' places around a held fragment with the learned potential PET-MAD (143 atoms): 153 s on 16 vCPUs (Intel Xeon).", "r²SCAN+rVV10 single point on a slab in our DFT code, with a search for lower electronic states, 4 runs (112 to 143 atoms): 399 to 3,750 s each on 16 vCPUs (AMD EPYC, Intel Xeon).", "optB88-vdW single point on a slab in our DFT code, with a search for lower electronic states, 4 runs (112 to 143 atoms): 77 to 655 s each on 16 vCPUs (AMD EPYC, Intel Xeon).", "RPBE single point on a slab in our DFT code, with a search for lower electronic states, 4 runs (112 to 143 atoms): 57 to 733 s each on 16 vCPUs (AMD EPYC, Intel Xeon).", "rev-vdW-DF2 force constants of an adsorbate by finite differences in our DFT code, 6 runs (143 atoms): 2,494 to 6,924 s each on 16 vCPUs (AMD EPYC, Intel Xeon).", "rev-vdW-DF2 relaxation with a molecule's height held in our DFT code, with the learned potential PET-MAD choosing the steps, 2 runs (143 atoms): 960 to 1,373 s each on 16 vCPUs (AMD EPYC, Intel Xeon)."]}